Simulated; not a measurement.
{"formula": "AgNiIrF6", "space_group": "P-31c", "property": "orbital make-up of the electronic states", "method": {"name": "r²SCAN+U (U = 2.4 eV on Ni), with Löwdin's projections of the states", "program": "our DFT code", "known_error": "In our tests on eleven compounds of Cr to Ni, VASP's U, which acts on other orbitals than our DFT code's, gave the d states 1 to 9 points more of the valence edge, in one made the lowest empty state another band's, and moved the d states' centre up by up to 0.4 eV and the anion's p down by up to 0.6 in the five where those were compared, while another choice of orbitals often changes a share by 10 to 60% of itself."}, "notes": ["Our DFT code projects the states on free atoms' orbitals, made orthogonal by Löwdin's method, and our own script averages over energy, so counts and shares are approximate.", "A shell's centre is the mean energy of the middle 80% of its filled states, over all its element's atoms, and its marks are the means around their 10% and 90% points. Its count includes its share of the bonds, so a formally empty shell has one too.", "What a shell has below the lowest energy that is counted, as in the 2s bands of N, O and F, is left out, so its count can be short.", "Energies are from the valence-band top, and states are counted down to −12 eV. A shell may have gaps between its marks, so its centre is a mean and needn't be a level. Weight in a distant band can pull a mark far out, and the centre too.", "The U lowers the filled states of the shell that it acts on and raises the empty ones, so these figures depend on its size.", "The shares of the highest filled and the lowest empty state are means over any states that are degenerate with them. Those within 0.3 eV can differ, since a flatter band nearby can outweigh that state.", "The rest of the states lies in shells that aren't named, such as most elements' outer s, or in no orbital, as between the atoms. At the lowest empty state it is so large that the named shells are a poor description. Most metals' empty p shells aren't projected on, so their neighbours' counts and shares take in part of that weight.", "These states are calculated without spin–orbit coupling, which would split Ir 5d.", "The remaining notes are on the crystal's structure and ground state.", "In our tests on five chlorides and bromides, the gap in r²SCAN with a U was up to 1.5 eV too narrow. We have tested no fluoride, whose gap may be several eV too narrow.", "With spin–orbit coupling a gap in r²SCAN+U is usually too narrow, so it needn't be nearer the real one than the gap without.", "r²SCAN+U can choose the wrong magnetic order, or give one to a crystal that really has none."], "caution": "The crystal's structure or ground state is in some doubt; see the notes after the results.", "structure": {"cell": {"a": 5.334, "c": 10.361}, "sites": [["Ag", "2b", 0, 0, 0], ["Ni", "2c", "1/3", "2/3", 0.25], ["Ir", "2d", "2/3", "1/3", 0.25], ["F", "12i", -0.0001, 0.3557, 0.6482]], "relaxed_in": "r²SCAN+U (U = 2.4 eV on Ni)", "starting_structure": "a calculated one from the Alexandria database"}, "values": {"filled_shells": {"Ag 4d": {"electrons_per_atom": 9.9, "centre_eV": -1.36, "lower_mark_eV": -2.4, "upper_mark_eV": -0.9}, "Ni 3d": {"electrons_per_atom": 8.2, "centre_eV": -3.76, "lower_mark_eV": -6.9, "upper_mark_eV": -2.6}, "Ir 5d": {"electrons_per_atom": 7.0, "centre_eV": -1.82, "lower_mark_eV": -7.1, "upper_mark_eV": -0.1}, "F 2p": {"electrons_per_atom": 5.6, "centre_eV": -5.44, "lower_mark_eV": -7.2, "upper_mark_eV": -3.1}}, "shares_within_0.3_eV_of_the_valence_band_top_percent": {"Ir 5d": 72, "F 2p": 20, "Ag 4d": 6, "Ni 3d": 1, "the rest": 1}, "shares_within_0.3_eV_of_the_conduction_band_bottom_percent": {"Ir 5d": 40, "Ni 3d": 26, "F 2p": 12, "the rest": 23}, "shares_of_the_highest_filled_state_percent": {"Ir 5d": 60, "F 2p": 22, "Ag 4d": 15, "Ni 3d": 1, "the rest": 1}, "shares_of_the_lowest_empty_state_percent": {"the rest": 99}}, "ground_state": {"method": "r²SCAN+U", "program": "our DFT code", "energy_above_hull_meV_per_atom": 51, "magnetic_order": "antiferromagnetic", "kind_of_order_is_decided_in_this_method": false}, "notes_on_the_results": {"notes": ["The remaining notes are on the crystal's structure and ground state.", "The magnetic order is undecided, since the lowest states are too close to rank with confidence.", "The gap depends on the order: in r²SCAN+U and on the same k-points, another state, with a net moment of 2.0 μB per formula unit, has a gap that is 0.05 eV narrower."]}, "run_times": {"this_property": ["Our DFT code, r²SCAN+U single point with density of states (18 atoms, 108 k-points, 864-point k-mesh for the density of states, spin-polarised): 70 s on 16 vCPUs (AMD EPYC)."]}}